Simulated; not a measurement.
{"formula": "CaY2ScCo", "space_group": "P4/mmm", "property": "relaxed structure and formation energy", "method": {"name": "r²SCAN", "program": "dft", "known_error": "On magnetic metals in our tests, it missed measured formation enthalpies by 0.08 eV per atom and volumes by 2% on average. Its competing phases and elements may have used any of our builds. Put on one zero, their energies agreed within 0.13 meV per atom in nine of ten, but about one magnetic run in fifty ended in another state."}, "notes": ["A learned potential took the relaxation's first steps, and DFT finished it. No distortion of lower symmetry was looked for, except any that an order of spins or orbitals brings, so the crystal may be unstable against one.", "The hull is built from a list of measured and predicted phases of these elements, in the same method. Most of those were relaxed by a learned potential and then loosely by DFT, which in a few left the potential's cell as it was.", "In our tests the cohesive energies of 22 transition metals missed by 0.4 eV per atom on average, and a compound carries its elements' errors in proportion.", "The states at the Fermi level are averaged over about 0.1 eV.", "Our list of phases has no other structure of this formula, so none was compared.", "r²SCAN puts the magnetic metals Cr, Fe and Co too low in energy beside many of their compounds, so one that has been made can seem unstable, most of all where that element is among its competing phases. In our tests, the formation energies of CoSb, Co₂P, Zr₂Co, HfCo₂, FeGe, FeSi and Cr₃Si lay about 0.1 to 0.2 eV per atom above measured ones, but those of Pt's alloys with Cr or Fe (CrPt₃, FePt, FePt₃ and Fe₃Pt) lay about as far below.", "r²SCAN can give a metal moments that are too large, or that the real one lacks, and can choose the wrong order."], "structure": {"cell": {"a": 5.389, "c": 4.925}, "sites": [["Ca", "1a", 0, 0, 0], ["Y", "2e", 0, 0.5, 0.5], ["Sc", "1c", 0.5, 0.5, 0], ["Co", "1d", 0.5, 0.5, 0.5]], "relaxed_in": "r²SCAN", "before_relaxation": {"source": "a calculated one from the Alexandria database", "space_group": "P4/mmm", "cell": {"a": 5.361, "c": 4.969}, "sites": [["Ca", "1a", 0, 0, 0], ["Y", "2e", 0, 0.5, 0.5], ["Sc", "1c", 0.5, 0.5, 0], ["Co", "1d", 0.5, 0.5, 0.5]]}}, "values": {"formation_energy_eV_per_atom": 0.029, "energy_above_hull_meV_per_atom": 147, "cohesive_energy_eV_per_atom": 3.79, "band_gap_eV": 0.0, "states_at_fermi_level_per_eV_per_atom": 0.99, "unenhanced_sommerfeld_coefficient_mJ_per_K2_per_mol_of_atoms": 2.33, "density_g_per_cm3": 3.74, "volume_Å3_per_atom": 28.61, "magnetic_order": "antiferromagnetic", "kind_of_order_is_decided_in_this_method": true, "net_moment_μB_per_formula_unit": 0.0, "dimensions_of_bonding": 3, "is_polar": false, "nearest_neighbours_Å": {"Sc–Co": 2.46, "Y–Co": 2.69, "Ca–Y": 3.65}, "neighbours": {"Ca": "8 Y at 3.65 Å and 4 Sc at 3.81 Å [cuboctahedron]", "Y": "2 Co at 2.69 Å (180° apart), 4 Ca at 3.65 Å and 4 Sc at 3.65 Å", "Sc": "2 Co at 2.46 Å (180° apart), 8 Y at 3.65 Å and 4 Ca at 3.81 Å", "Co": "2 Sc at 2.46 Å and 4 Y at 2.69 Å"}, "shortest_distances_of_other_pairs_Å": {"Y–Y": 3.81}, "lowest_mixture_of_other_formulas": [{"formula": "ScCo", "space_group": "Pm-3m", "share_of_atoms": 0.4, "formation_energy_eV_per_atom": -0.295, "structure_is_from": "the Materials Project"}, {"formula": "Y", "share_of_atoms": 0.4}, {"formula": "Ca", "share_of_atoms": 0.2}], "energy_above_that_mixture_meV_per_atom": 147}, "notes_on_the_results": {"notes": ["The formation energy is relative to fcc Ca, hcp Y (ferromagnetic in r²SCAN, unlike the real metal; the moments lower that metal by about 40 meV per Y atom), hcp Sc (ferromagnetic in r²SCAN, unlike the real metal; the moments lower that metal by about 40 meV per Sc atom) and ferromagnetic fcc Co (lower in r²SCAN than its usual form)."]}, "run_times": {"relaxation_and_ground_state": ["The learned potential PET-OMat, first guess at the structure, which DFT may not use (5 atoms): 7 s on 4 vCPUs (AMD EPYC).", "r²SCAN single point, 10 runs: from 10 s (5 atoms, 300 k-points, light settings) to 83 s (10 atoms, 192 k-points, spin-polarised, light settings) on 4 vCPUs (Intel Xeon), summing to 6.6 min.", "r²SCAN single point, 2 runs (10 atoms, spin-polarised): 24 s (192 k-points, light settings) and 39 s (320 k-points) on 16 vCPUs.", "r²SCAN relaxation (5 atoms, 250 k-points, spin-polarised, 9 steps): 1.9 min on 4 vCPUs (Intel Xeon).", "r²SCAN single point (10 atoms, 150 k-points, spin-polarised, light settings): 2.0 min on 4 vCPUs (Intel Xeon).", "r²SCAN single point with band energies (10 atoms, 320 k-points, bands at 158 k-points, spin-polarised): 42 s on 16 vCPUs (AMD EPYC).", "Together these used 71 vCPU-minutes."]}}